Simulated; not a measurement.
{"material": "amorphous Ho₀.₇Si₀.₃O₁.₆₅ on GaN", "family": "amorphous insulators on GaN and silicon carbide", "design": {"channel": "GaN", "host": "Ho", "guest": "Si", "share": 0.3, "nitrogen": 0}, "what": "one periodic stack of amorphous Ho₀.₇Si₀.₃O₁.₆₅ and GaN(0001), with two interfaces", "formula": "Ga120Ho28H18N120O75Si12", "method": "Quenched from the melt with the learned potential PET-MAD, and partly relaxed in r²SCAN (our DFT code) with the channel's inner planes held. The barriers use this stack's line-up, HSE06 edges for the channel, and dielectric-dependent PBE0 edges for the vibrating glass. The channel is two mirrored halves, whose backs are capped with hydrogen and face each other across a gap.", "check_against_measurements": {"summary": "Barriers for holes were compared with 18 photoemission values from three groups, mostly of simple oxides on GaN. A change of insulator within one group's values was 0.63 eV off, against 1.03 eV for predicting no change, but among the metal oxides alone it was hardly better than predicting no change. Barriers for electrons failed the same check (1.6 eV off, no better than no change), and oxynitrides, the interface's own dipole and the other properties are unchecked.", "properties": {"barrier for holes": {"bar": "missed, with an error in a change of 0.63 eV, where 0.5 was allowed and predicting no change gives 1.03", "least_change_taken_as_resolved": "0.65 eV"}}, "failed": {"barrier for electrons": "an error in a change of 1.63 eV, against a bar of 0.50 and 1.60 for predicting no change"}}, "known_limit": "Against 12 measured cases on GaN and SiC, ten of this method's conduction edges were within about 0.8 eV, as often high as low. MgO's was about 3 eV too low, and that of an oxide of Al and Ti 1.5 eV too high. So a change in the barrier for electrons between insulators was no better than predicting none. Where our DFT code holds a lanthanide's 4f shell in the core, it uses pslibrary's PAW files with an added f projector. That projector was set by agreement with VASP, so a repeat in VASP isn't wholly independent.", "caveats": ["The learned potential treated Ho as Y. DFT has Ho with its 4f shell in the core, so the edges leave out any 4f levels.", "By our own rule, a cell is partly crystallised if its cations' strongest Bragg peak is over half a perfect crystal's. Glassy ones have 0.15 to 0.4 of it, and some lie between.", "The hybrid's gaps of these glasses can miss those of real films by about 2 eV either way. Silica's is 9.9 eV against a measured 8.9 (Afanas'ev and Stesmans, 2000), and MgO's barriers on GaN are 2.3 eV for holes and 0.1 for electrons, against a measured 1.2 and 2.8 (Supardan and colleagues, 2019)."], "quench_ps": 13.8, "partly_crystallised": false, "strongest_bragg_peak_of_the_cations": 0.379, "barriers_ev": {"electrons": 2.859, "holes": 0.349}, "r2scan_gap_at_one_k_point_ev": 2.247, "largest_force_left_ev_angstrom": 0.132, "structure_from_learned_potential": {"lattice_angstrom": [[9.567, 5.524, 0.0], [-9.567, 5.524, 0.0], [0.0, 0.0, 46.017]], "sites_fractional": [["Ga", 0.0026, 0.5029, 0.6096], ["Ga", 0.1678, 0.8341, 0.6097], ["Ga", 0.0043, 0.0042, 0.6052], ["Ga", 0.1706, 0.3397, 0.6129], ["Ga", 0.3367, 0.6678, 0.6077], ["Ga", 0.3343, 0.1678, 0.6119], ["Ga", 0.4971, 0.5011, 0.6088], ["Ga", 0.6732, 0.8359, 0.6092], ["Ga", 0.5006, 0.9994, 0.603], ["Ga", 0.6711, 0.3397, 0.6101], ["Ga", 0.8363, 0.6692, 0.6097], ["Ga", 0.838, 0.1646, 0.613], ["N", 0.1681, 0.6682, 0.5953], ["N", 0.3352, 0.0023, 0.5955], ["N", 0.173, 0.1746, 0.5961], ["N", 0.3309, 0.4997, 0.5945], ["N", 0.5077, 0.8371, 0.5946], ["N", 0.5021, 0.3329, 0.5966], ["N", 0.6683, 0.6677, 0.596], ["N", 0.8344, 0.0033, 0.5947], ["N", 0.6712, 0.169, 0.5985], ["N", 0.8357, 0.5016, 0.595], ["N", 0.0023, 0.8344, 0.5949], ["N", 0.9987, 0.3321, 0.5977], ["Ga", 0.1663, 0.6665, 0.5532], ["Ga", 0.3318, 0.0005, 0.5527], ["Ga", 0.1688, 0.1697, 0.5536], ["Ga", 0.3321, 0.4988, 0.5529], ["Ga", 0.5011, 0.8323, 0.5521], ["Ga", 0.5, 0.333, 0.5538], ["Ga", 0.6671, 0.6665, 0.5534], ["Ga", 0.8328, 0.0007, 0.5528], ["Ga", 0.6697, 0.169, 0.5534], ["Ga", 0.834, 0.5006, 0.5531], ["Ga", 0.9999, 0.8325, 0.5528], ["Ga", 0.0004, 0.333, 0.5544], ["N", 0.0, 0.5, 0.5394], ["N", 0.1667, 0.8333, 0.5394], ["N", 0.0, 0.0, 0.5394], ["N", 0.1667, 0.3333, 0.5394], ["N", 0.3333, 0.6667, 0.5394], ["N", 0.3333, 0.1667, 0.5394], ["N", 0.5, 0.5, 0.5394], ["N", 0.6667, 0.8333, 0.5394], ["N", 0.5, 0.0, 0.5394], ["N", 0.6667, 0.3333, 0.5394], ["N", 0.8333, 0.6667, 0.5394], ["N", 0.8333, 0.1667, 0.5394], ["Ga", 0.0, 0.5, 0.4968], ["Ga", 0.1667, 0.8333, 0.4968], ["Ga", 0.0, 0.0, 0.4968], ["Ga", 0.1667, 0.3333, 0.4968], ["Ga", 0.3333, 0.6667, 0.4968], ["Ga", 0.3333, 0.1667, 0.4968], ["Ga", 0.5, 0.5, 0.4968], ["Ga", 0.6667, 0.8333, 0.4968], ["Ga", 0.5, 0.0, 0.4968], ["Ga", 0.6667, 0.3333, 0.4968], ["Ga", 0.8333, 0.6667, 0.4968], ["Ga", 0.8333, 0.1667, 0.4968], ["N", 0.1667, 0.6667, 0.4829], ["N", 0.3333, 1.0, 0.4829], ["N", 0.1667, 0.1667, 0.4829], ["N", 0.3333, 0.5, 0.4829], ["N", 0.5, 0.8333, 0.4829], ["N", 0.5, 0.3333, 0.4829], ["N", 0.6667, 0.6667, 0.4829], ["N", 0.8333, 1.0, 0.4829], ["N", 0.6667, 0.1667, 0.4829], ["N", 0.8333, 0.5, 0.4829], ["N", 0.0, 0.8333, 0.4829], ["N", 1.0, 0.3333, 0.4829], ["Ga", 0.1667, 0.6667, 0.4404], ["Ga", 0.3333, 1.0, 0.4404], ["Ga", 0.1667, 0.1667, 0.4404], ["Ga", 0.3333, 0.5, 0.4404], ["Ga", 0.5, 0.8333, 0.4404], ["Ga", 0.5, 0.3333, 0.4404], ["Ga", 0.6667, 0.6667, 0.4404], ["Ga", 0.8333, 1.0, 0.4404], ["Ga", 0.6667, 0.1667, 0.4404], ["Ga", 0.8333, 0.5, 0.4404], ["Ga", 0.0, 0.8333, 0.4404], ["Ga", 1.0, 0.3333, 0.4404], ["N", 0.0, 0.5, 0.4265], ["N", 0.1667, 0.8333, 0.4265], ["N", 0.0, 0.0, 0.4265], ["N", 0.1667, 0.3333, 0.4265], ["N", 0.3333, 0.6667, 0.4265], ["N", 0.3333, 0.1667, 0.4265], ["N", 0.5, 0.5, 0.4265], ["N", 0.6667, 0.8333, 0.4265], ["N", 0.5, 0.0, 0.4265], ["N", 0.6667, 0.3333, 0.4265], ["N", 0.8333, 0.6667, 0.4265], ["N", 0.8333, 0.1667, 0.4265], ["Ga", 0.0, 0.5, 0.384], ["Ga", 0.1667, 0.8333, 0.384], ["Ga", 0.0, 0.0, 0.384], ["Ga", 0.1667, 0.3333, 0.384], ["Ga", 0.3333, 0.6667, 0.384], ["Ga", 0.3333, 0.1667, 0.384], ["Ga", 0.5, 0.5, 0.384], ["Ga", 0.6667, 0.8333, 0.384], ["Ga", 0.5, 0.0, 0.384], ["Ga", 0.6667, 0.3333, 0.384], ["Ga", 0.8333, 0.6667, 0.384], ["Ga", 0.8333, 0.1667, 0.384], ["N", 0.1667, 0.6667, 0.3701], ["N", 0.3333, 1.0, 0.3701], ["N", 0.1667, 0.1667, 0.3701], ["N", 0.3333, 0.5, 0.3701], ["N", 0.5, 0.8333, 0.3701], ["N", 0.5, 0.3333, 0.3701], ["N", 0.6667, 0.6667, 0.3701], ["N", 0.8333, 1.0, 0.3701], ["N", 0.6667, 0.1667, 0.3701], ["N", 0.8333, 0.5, 0.3701], ["N", 0.0, 0.8333, 0.3701], ["N", 1.0, 0.3333, 0.3701], ["H", 0.3333, 1.0, 0.3479], ["H", 0.1667, 0.1667, 0.3479], ["H", 0.3333, 0.5, 0.3479], ["H", 0.5, 0.8333, 0.3479], ["H", 0.6667, 0.6667, 0.3479], ["H", 0.6667, 0.1667, 0.3479], ["H", 0.8333, 0.5, 0.3479], ["H", 0.0, 0.8333, 0.3479], ["H", 1.0, 0.3333, 0.3479], ["Ga", 0.0018, 0.5022, 0.0008], ["Ga", 0.1601, 0.8315, 0.9996], ["Ga", 0.9966, 0.0023, 0.0011], ["Ga", 0.1639, 0.3307, 0.0014], ["Ga", 0.3304, 0.6688, 0.0009], ["Ga", 0.3316, 0.1598, 0.9978], ["Ga", 0.501, 0.4937, 0.9964], ["Ga", 0.6611, 0.8307, 0.0009], ["Ga", 0.4989, 0.9997, 0.9999], ["Ga", 0.6671, 0.3302, 0.0026], ["Ga", 0.8298, 0.6622, 0.0003], ["Ga", 0.8311, 0.1658, 0.0034], ["N", 0.1633, 0.6677, 0.0149], ["N", 0.3297, 0.9957, 0.0137], ["N", 0.1681, 0.1652, 0.0135], ["N", 0.3346, 0.4982, 0.0122], ["N", 0.4964, 0.8339, 0.0146], ["N", 0.4969, 0.328, 0.0129], ["N", 0.6624, 0.6617, 0.0127], ["N", 0.8293, 0.9971, 0.015], ["N", 0.6646, 0.1635, 0.0153], ["N", 0.8337, 0.4998, 0.0152], ["N", 0.9926, 0.8331, 0.0135], ["N", 0.0001, 0.3351, 0.0148], ["Ga", 0.1663, 0.6672, 0.0567], ["Ga", 0.3329, 0.9995, 0.056], ["Ga", 0.1677, 0.1664, 0.0563], ["Ga", 0.3345, 0.5001, 0.0556], ["Ga", 0.4994, 0.8339, 0.0567], ["Ga", 0.4988, 0.3327, 0.0558], ["Ga", 0.6657, 0.6653, 0.0558], ["Ga", 0.8328, 0.9989, 0.0571], ["Ga", 0.6658, 0.1657, 0.0573], ["Ga", 0.834, 0.5005, 0.057], ["Ga", 0.9991, 0.833, 0.0563], ["Ga", 0.0006, 0.3345, 0.0571], ["N", 0.0, 0.5, 0.0703], ["N", 0.1667, 0.8333, 0.0703], ["N", 0.0, 0.0, 0.0703], ["N", 0.1667, 0.3333, 0.0703], ["N", 0.3333, 0.6667, 0.0703], ["N", 0.3333, 0.1667, 0.0703], ["N", 0.5, 0.5, 0.0703], ["N", 0.6667, 0.8333, 0.0703], ["N", 0.5, 0.0, 0.0703], ["N", 0.6667, 0.3333, 0.0703], ["N", 0.8333, 0.6667, 0.0703], ["N", 0.8333, 0.1667, 0.0703], ["Ga", 0.0, 0.5, 0.1129], ["Ga", 0.1667, 0.8333, 0.1129], ["Ga", 0.0, 0.0, 0.1129], ["Ga", 0.1667, 0.3333, 0.1129], ["Ga", 0.3333, 0.6667, 0.1129], ["Ga", 0.3333, 0.1667, 0.1129], ["Ga", 0.5, 0.5, 0.1129], ["Ga", 0.6667, 0.8333, 0.1129], ["Ga", 0.5, 0.0, 0.1129], ["Ga", 0.6667, 0.3333, 0.1129], ["Ga", 0.8333, 0.6667, 0.1129], ["Ga", 0.8333, 0.1667, 0.1129], ["N", 0.1667, 0.6667, 0.1268], ["N", 0.3333, 1.0, 0.1268], ["N", 0.1667, 0.1667, 0.1268], ["N", 0.3333, 0.5, 0.1268], ["N", 0.5, 0.8333, 0.1268], ["N", 0.5, 0.3333, 0.1268], ["N", 0.6667, 0.6667, 0.1268], ["N", 0.8333, 1.0, 0.1268], ["N", 0.6667, 0.1667, 0.1268], ["N", 0.8333, 0.5, 0.1268], ["N", 0.0, 0.8333, 0.1268], ["N", 1.0, 0.3333, 0.1268], ["Ga", 0.1667, 0.6667, 0.1693], ["Ga", 0.3333, 1.0, 0.1693], ["Ga", 0.1667, 0.1667, 0.1693], ["Ga", 0.3333, 0.5, 0.1693], ["Ga", 0.5, 0.8333, 0.1693], ["Ga", 0.5, 0.3333, 0.1693], ["Ga", 0.6667, 0.6667, 0.1693], ["Ga", 0.8333, 1.0, 0.1693], ["Ga", 0.6667, 0.1667, 0.1693], ["Ga", 0.8333, 0.5, 0.1693], ["Ga", 0.0, 0.8333, 0.1693], ["Ga", 1.0, 0.3333, 0.1693], ["N", 0.0, 0.5, 0.1832], ["N", 0.1667, 0.8333, 0.1832], ["N", 0.0, 0.0, 0.1832], ["N", 0.1667, 0.3333, 0.1832], ["N", 0.3333, 0.6667, 0.1832], ["N", 0.3333, 0.1667, 0.1832], ["N", 0.5, 0.5, 0.1832], ["N", 0.6667, 0.8333, 0.1832], ["N", 0.5, 0.0, 0.1832], ["N", 0.6667, 0.3333, 0.1832], ["N", 0.8333, 0.6667, 0.1832], ["N", 0.8333, 0.1667, 0.1832], ["Ga", 0.0, 0.5, 0.2258], ["Ga", 0.1667, 0.8333, 0.2258], ["Ga", 0.0, 0.0, 0.2258], ["Ga", 0.1667, 0.3333, 0.2258], ["Ga", 0.3333, 0.6667, 0.2258], ["Ga", 0.3333, 0.1667, 0.2258], ["Ga", 0.5, 0.5, 0.2258], ["Ga", 0.6667, 0.8333, 0.2258], ["Ga", 0.5, 0.0, 0.2258], ["Ga", 0.6667, 0.3333, 0.2258], ["Ga", 0.8333, 0.6667, 0.2258], ["Ga", 0.8333, 0.1667, 0.2258], ["N", 0.1667, 0.6667, 0.2397], ["N", 0.3333, 1.0, 0.2397], ["N", 0.1667, 0.1667, 0.2397], ["N", 0.3333, 0.5, 0.2397], ["N", 0.5, 0.8333, 0.2397], ["N", 0.5, 0.3333, 0.2397], ["N", 0.6667, 0.6667, 0.2397], ["N", 0.8333, 1.0, 0.2397], ["N", 0.6667, 0.1667, 0.2397], ["N", 0.8333, 0.5, 0.2397], ["N", 0.0, 0.8333, 0.2397], ["N", 1.0, 0.3333, 0.2397], ["H", 0.3333, 1.0, 0.2618], ["H", 0.1667, 0.1667, 0.2618], ["H", 0.3333, 0.5, 0.2618], ["H", 0.5, 0.8333, 0.2618], ["H", 0.6667, 0.6667, 0.2618], ["H", 0.6667, 0.1667, 0.2618], ["H", 0.8333, 0.5, 0.2618], ["H", 0.0, 0.8333, 0.2618], ["H", 1.0, 0.3333, 0.2618], ["Ho", 0.5058, 0.6869, 0.6775], ["Si", 0.5454, 0.9724, 0.7191], ["Si", 0.7097, 0.6789, 0.8551], ["O", 0.8452, 0.4861, 0.6963], ["Ho", 0.7978, 0.2304, 0.8367], ["O", 0.7775, 0.6837, 0.7384], ["Si", 0.4138, 0.8641, 0.819], ["Ho", 0.1081, 0.3402, 0.8769], ["Ho", 0.3563, 0.6521, 0.7579], ["O", 0.3739, 0.143, 0.7659], ["O", 0.4895, 0.69, 0.9153], ["O", 0.6933, 0.6039, 0.8226], ["O", 0.151, 0.3598, 0.6517], ["O", 0.7512, 0.4056, 0.8371], ["O", 0.6485, 0.9621, 0.9119], ["O", 0.0402, 0.9937, 0.8957], ["Si", 0.1818, 0.3877, 0.6862], ["O", 0.2373, 0.475, 0.842], ["O", 0.8503, 0.9174, 0.7901], ["O", 0.9575, 0.1867, 0.9145], ["O", 0.0315, 0.6874, 0.8356], ["O", 0.705, 0.8506, 0.65], ["O", 0.329, 0.1592, 0.6515], ["O", 0.0403, 0.1435, 0.7568], ["Si", 0.6938, 0.4611, 0.8112], ["O", 0.8728, 0.8049, 0.8547], ["Ho", 0.0081, 0.1142, 0.8055], ["O", 0.71, 0.0132, 0.7245], ["Ho", 0.9306, 0.7773, 0.8043], ["O", 0.1251, 0.0134, 0.8202], ["O", 0.8278, 0.3387, 0.7422], ["O", 0.6995, 0.369, 0.6509], ["O", 0.2998, 0.6573, 0.9622], ["Ho", 0.2132, 0.7059, 0.676], ["Ho", 0.4783, 0.352, 0.6764], ["O", 0.036, 0.7325, 0.9009], ["Ho", 0.9746, 0.8496, 0.9324], ["O", 0.1339, 0.3083, 0.9602], ["Ho", 0.246, 0.9196, 0.7489], ["O", 0.5172, 0.1888, 0.9162], ["O", 0.3282, 0.1301, 0.9578], ["Ho", 0.4878, 0.013, 0.8779], ["O", 0.1266, 0.7631, 0.7117], ["Ho", 0.943, 0.6087, 0.7405], ["O", 0.28, 0.3228, 0.6967], ["O", 0.9873, 0.5139, 0.9597], ["O", 0.5479, 0.3281, 0.8014], ["Ho", 0.8057, 0.2512, 0.6992], ["O", 0.7691, 0.8158, 0.9178], ["O", 0.7096, 0.1719, 0.879], ["Ho", 0.8947, 0.5493, 0.8726], ["Ho", 0.7264, 0.1917, 0.9264], ["Ho", 0.1093, 0.5416, 0.8181], ["O", 0.9404, 0.1435, 0.8497], ["Ho", 0.185, 0.7068, 0.9303], ["O", 0.8537, 0.1728, 0.9634], ["Ho", 0.0329, 0.3508, 0.7554], ["O", 0.1191, 0.5799, 0.766], ["O", 0.3644, 0.7003, 0.6456], ["O", 0.6191, 0.574, 0.691], ["O", 0.3333, 0.9316, 0.9179], ["O", 0.0329, 0.3211, 0.7043], ["Ho", 0.2721, 0.2487, 0.7424], ["O", 0.4358, 0.89, 0.7457], ["Ho", 0.1361, 0.9852, 0.6768], ["Ho", 0.8506, 0.9297, 0.7421], ["O", 0.5181, 0.0453, 0.9605], ["Ho", 0.1213, 0.906, 0.8648], ["O", 0.1263, 0.8244, 0.9609], ["Si", 0.6208, 0.5865, 0.726], ["O", 0.4082, 0.732, 0.8024], ["O", 0.9685, 0.3085, 0.8012], ["O", 0.5363, 0.6708, 0.7317], ["Si", 0.9888, 0.1727, 0.9484], ["O", 0.4736, 0.8693, 0.6913], ["O", 0.9772, 0.4168, 0.8584], ["O", 0.4903, 0.4684, 0.9563], ["O", 0.9018, 0.9653, 0.6941], ["O", 0.6808, 0.5576, 0.8787], ["O", 0.3552, 0.4075, 0.897], ["O", 0.7964, 0.5163, 0.7831], ["O", 0.5711, 0.1358, 0.7152], ["Si", 0.4095, 0.0673, 0.9396], ["O", 0.4671, 0.4938, 0.6473], ["Si", 0.63, 0.8206, 0.9282], ["O", 0.0328, 0.8099, 0.7643], ["Ho", 0.8412, 0.9766, 0.8819], ["O", 0.1779, 0.8485, 0.649], ["O", 0.3435, 0.0667, 0.8603], ["Ho", 0.362, 0.1108, 0.8144], ["O", 0.8033, 0.4424, 0.916], ["O", 0.2702, 0.5537, 0.6957], ["O", 0.6319, 0.8299, 0.9627], ["O", 0.9901, 0.0325, 0.9601], ["O", 0.26, 0.4266, 0.7606], ["Ho", 0.5387, 0.4064, 0.913], ["Ho", 0.3207, 0.4995, 0.9378], ["O", 0.2222, 0.0576, 0.7175], ["Si", 0.8455, 0.5169, 0.662], ["O", 0.5371, 0.4151, 0.7344], ["Ho", 0.3973, 0.6294, 0.8699], ["O", 0.8456, 0.6527, 0.6493], ["O", 0.3648, 0.8051, 0.8533], ["O", 0.9899, 0.5204, 0.6499], ["O", 0.2019, 0.5439, 0.9032], ["O", 0.6219, 0.7569, 0.8587], ["O", 0.3043, 0.8984, 0.802], ["O", 0.8299, 0.1229, 0.6543], ["Ho", 0.6066, 0.2847, 0.7555], ["O", 0.8242, 0.6288, 0.959], ["Si", 0.8515, 0.9866, 0.6625], ["Si", 0.8353, 0.4912, 0.9497], ["O", 0.7081, 0.3463, 0.9634], ["O", 0.5507, 0.0234, 0.8258], ["O", 0.9897, 0.0073, 0.6447]]}, "structure_after_r2scan": {"lattice_angstrom": [[9.567, 5.524, 0.0], [-9.567, 5.524, 0.0], [0.0, 0.0, 46.017]], "sites_fractional": [["Ga", 0.0019, 0.5035, 0.6099], ["Ga", 0.166, 0.8364, 0.6127], ["Ga", 0.0018, 0.0043, 0.6052], ["Ga", 0.1683, 0.339, 0.6122], ["Ga", 0.3351, 0.6694, 0.6086], ["Ga", 0.3381, 0.172, 0.6109], ["Ga", 0.496, 0.5029, 0.6094], ["Ga", 0.672, 0.8369, 0.6097], ["Ga", 0.4999, 0.9994, 0.6038], ["Ga", 0.6709, 0.3413, 0.6107], ["Ga", 0.8356, 0.6696, 0.6101], ["Ga", 0.8367, 0.1657, 0.6131], ["N", 0.1671, 0.6716, 0.5963], ["N", 0.3336, 0.0017, 0.5963], ["N", 0.1725, 0.1742, 0.5961], ["N", 0.3297, 0.5014, 0.5948], ["N", 0.5069, 0.8373, 0.5947], ["N", 0.5042, 0.3373, 0.5963], ["N", 0.668, 0.6692, 0.5963], ["N", 0.8325, 0.0041, 0.5946], ["N", 0.6698, 0.1703, 0.5985], ["N", 0.8351, 0.5023, 0.5951], ["N", 0.0022, 0.8352, 0.5956], ["N", 0.9974, 0.333, 0.5973], ["Ga", 0.1662, 0.6674, 0.5539], ["Ga", 0.3311, 0.9998, 0.5533], ["Ga", 0.1687, 0.1695, 0.5536], ["Ga", 0.3321, 0.4993, 0.5533], ["Ga", 0.5011, 0.8324, 0.5524], ["Ga", 0.5007, 0.334, 0.5538], ["Ga", 0.6671, 0.6667, 0.5537], ["Ga", 0.8323, 0.0007, 0.5529], ["Ga", 0.6694, 0.1691, 0.5537], ["Ga", 0.8339, 0.5005, 0.5534], ["Ga", 0.0003, 0.8323, 0.5534], ["Ga", 0.9999, 0.3331, 0.5544], ["N", 0.0, 0.5, 0.5394], ["N", 0.1667, 0.8333, 0.5394], ["N", 0.0, 0.0, 0.5394], ["N", 0.1667, 0.3333, 0.5394], ["N", 0.3333, 0.6667, 0.5394], ["N", 0.3333, 0.1667, 0.5394], ["N", 0.5, 0.5, 0.5394], ["N", 0.6667, 0.8333, 0.5394], ["N", 0.5, 0.0, 0.5394], ["N", 0.6667, 0.3333, 0.5394], ["N", 0.8333, 0.6667, 0.5394], ["N", 0.8333, 0.1667, 0.5394], ["Ga", 0.0, 0.5, 0.4968], ["Ga", 0.1667, 0.8333, 0.4968], ["Ga", 0.0, 0.0, 0.4968], ["Ga", 0.1667, 0.3333, 0.4968], ["Ga", 0.3333, 0.6667, 0.4968], ["Ga", 0.3333, 0.1667, 0.4968], ["Ga", 0.5, 0.5, 0.4968], ["Ga", 0.6667, 0.8333, 0.4968], ["Ga", 0.5, 0.0, 0.4968], ["Ga", 0.6667, 0.3333, 0.4968], ["Ga", 0.8333, 0.6667, 0.4968], ["Ga", 0.8333, 0.1667, 0.4968], ["N", 0.1667, 0.6667, 0.4829], ["N", 0.3333, 1.0, 0.4829], ["N", 0.1667, 0.1667, 0.4829], ["N", 0.3333, 0.5, 0.4829], ["N", 0.5, 0.8333, 0.4829], ["N", 0.5, 0.3333, 0.4829], ["N", 0.6667, 0.6667, 0.4829], ["N", 0.8333, 1.0, 0.4829], ["N", 0.6667, 0.1667, 0.4829], ["N", 0.8333, 0.5, 0.4829], ["N", 0.0, 0.8333, 0.4829], ["N", 1.0, 0.3333, 0.4829], ["Ga", 0.1667, 0.6667, 0.4404], ["Ga", 0.3333, 1.0, 0.4404], ["Ga", 0.1667, 0.1667, 0.4404], ["Ga", 0.3333, 0.5, 0.4404], ["Ga", 0.5, 0.8333, 0.4404], ["Ga", 0.5, 0.3333, 0.4404], ["Ga", 0.6667, 0.6667, 0.4404], ["Ga", 0.8333, 1.0, 0.4404], ["Ga", 0.6667, 0.1667, 0.4404], ["Ga", 0.8333, 0.5, 0.4404], ["Ga", 0.0, 0.8333, 0.4404], ["Ga", 1.0, 0.3333, 0.4404], ["N", 0.0, 0.5, 0.4265], ["N", 0.1667, 0.8333, 0.4265], ["N", 0.0, 0.0, 0.4265], ["N", 0.1667, 0.3333, 0.4265], ["N", 0.3333, 0.6667, 0.4265], ["N", 0.3333, 0.1667, 0.4265], ["N", 0.5, 0.5, 0.4265], ["N", 0.6667, 0.8333, 0.4265], ["N", 0.5, 0.0, 0.4265], ["N", 0.6667, 0.3333, 0.4265], ["N", 0.8333, 0.6667, 0.4265], ["N", 0.8333, 0.1667, 0.4265], ["Ga", 0.0, 0.5, 0.384], ["Ga", 0.1667, 0.8333, 0.384], ["Ga", 0.0, 0.0, 0.384], ["Ga", 0.1667, 0.3333, 0.384], ["Ga", 0.3333, 0.6667, 0.384], ["Ga", 0.3333, 0.1667, 0.384], ["Ga", 0.5, 0.5, 0.384], ["Ga", 0.6667, 0.8333, 0.384], ["Ga", 0.5, 0.0, 0.384], ["Ga", 0.6667, 0.3333, 0.384], ["Ga", 0.8333, 0.6667, 0.384], ["Ga", 0.8333, 0.1667, 0.384], ["N", 0.1667, 0.6667, 0.3701], ["N", 0.3333, 1.0, 0.3701], ["N", 0.1667, 0.1667, 0.3701], ["N", 0.3333, 0.5, 0.3701], ["N", 0.5, 0.8333, 0.3701], ["N", 0.5, 0.3333, 0.3701], ["N", 0.6667, 0.6667, 0.3701], ["N", 0.8333, 1.0, 0.3701], ["N", 0.6667, 0.1667, 0.3701], ["N", 0.8333, 0.5, 0.3701], ["N", 0.0, 0.8333, 0.3701], ["N", 1.0, 0.3333, 0.3701], ["H", 0.3333, 1.0, 0.3479], ["H", 0.1667, 0.1667, 0.3479], ["H", 0.3333, 0.5, 0.3479], ["H", 0.5, 0.8333, 0.3479], ["H", 0.6667, 0.6667, 0.3479], ["H", 0.6667, 0.1667, 0.3479], ["H", 0.8333, 0.5, 0.3479], ["H", 0.0, 0.8333, 0.3479], ["H", 1.0, 0.3333, 0.3479], ["Ga", 0.0035, 0.5016, 0.0007], ["Ga", 0.1615, 0.8301, 0.9989], ["Ga", 0.9975, 0.0008, 0.0004], ["Ga", 0.1648, 0.3295, 0.0009], ["Ga", 0.331, 0.6672, 0.0005], ["Ga", 0.3324, 0.1582, 0.9974], ["Ga", 0.5016, 0.4928, 0.9963], ["Ga", 0.662, 0.8306, 0.0005], ["Ga", 0.5005, 0.9991, 0.9995], ["Ga", 0.6681, 0.3293, 0.0021], ["Ga", 0.8308, 0.6606, 0.9996], ["Ga", 0.8324, 0.165, 0.0023], ["N", 0.1646, 0.6671, 0.0148], ["N", 0.331, 0.9946, 0.0134], ["N", 0.1689, 0.1639, 0.0132], ["N", 0.3352, 0.4967, 0.0123], ["N", 0.497, 0.8329, 0.0144], ["N", 0.4979, 0.3269, 0.0127], ["N", 0.664, 0.6615, 0.0124], ["N", 0.8309, 0.9969, 0.0146], ["N", 0.6664, 0.163, 0.0149], ["N", 0.8347, 0.4991, 0.015], ["N", 0.9939, 0.832, 0.013], ["N", 0.0012, 0.3339, 0.0145], ["Ga", 0.1665, 0.6673, 0.0565], ["Ga", 0.333, 0.9992, 0.0557], ["Ga", 0.1678, 0.1662, 0.056], ["Ga", 0.3344, 0.4998, 0.0555], ["Ga", 0.4993, 0.8338, 0.0564], ["Ga", 0.4988, 0.3324, 0.0556], ["Ga", 0.666, 0.6654, 0.0555], ["Ga", 0.833, 0.9991, 0.0567], ["Ga", 0.6661, 0.1657, 0.0569], ["Ga", 0.834, 0.5005, 0.0568], ["Ga", 0.9992, 0.8329, 0.0559], ["Ga", 0.0005, 0.3342, 0.0568], ["N", 0.0, 0.5, 0.0703], ["N", 0.1667, 0.8333, 0.0703], ["N", 0.0, 0.0, 0.0703], ["N", 0.1667, 0.3333, 0.0703], ["N", 0.3333, 0.6667, 0.0703], ["N", 0.3333, 0.1667, 0.0703], ["N", 0.5, 0.5, 0.0703], ["N", 0.6667, 0.8333, 0.0703], ["N", 0.5, 0.0, 0.0703], ["N", 0.6667, 0.3333, 0.0703], ["N", 0.8333, 0.6667, 0.0703], ["N", 0.8333, 0.1667, 0.0703], ["Ga", 0.0, 0.5, 0.1129], ["Ga", 0.1667, 0.8333, 0.1129], ["Ga", 0.0, 0.0, 0.1129], ["Ga", 0.1667, 0.3333, 0.1129], ["Ga", 0.3333, 0.6667, 0.1129], ["Ga", 0.3333, 0.1667, 0.1129], ["Ga", 0.5, 0.5, 0.1129], ["Ga", 0.6667, 0.8333, 0.1129], ["Ga", 0.5, 0.0, 0.1129], ["Ga", 0.6667, 0.3333, 0.1129], ["Ga", 0.8333, 0.6667, 0.1129], ["Ga", 0.8333, 0.1667, 0.1129], ["N", 0.1667, 0.6667, 0.1268], ["N", 0.3333, 1.0, 0.1268], ["N", 0.1667, 0.1667, 0.1268], ["N", 0.3333, 0.5, 0.1268], ["N", 0.5, 0.8333, 0.1268], ["N", 0.5, 0.3333, 0.1268], ["N", 0.6667, 0.6667, 0.1268], ["N", 0.8333, 1.0, 0.1268], ["N", 0.6667, 0.1667, 0.1268], ["N", 0.8333, 0.5, 0.1268], ["N", 0.0, 0.8333, 0.1268], ["N", 1.0, 0.3333, 0.1268], ["Ga", 0.1667, 0.6667, 0.1693], ["Ga", 0.3333, 1.0, 0.1693], ["Ga", 0.1667, 0.1667, 0.1693], ["Ga", 0.3333, 0.5, 0.1693], ["Ga", 0.5, 0.8333, 0.1693], ["Ga", 0.5, 0.3333, 0.1693], ["Ga", 0.6667, 0.6667, 0.1693], ["Ga", 0.8333, 1.0, 0.1693], ["Ga", 0.6667, 0.1667, 0.1693], ["Ga", 0.8333, 0.5, 0.1693], ["Ga", 0.0, 0.8333, 0.1693], ["Ga", 1.0, 0.3333, 0.1693], ["N", 0.0, 0.5, 0.1832], ["N", 0.1667, 0.8333, 0.1832], ["N", 0.0, 0.0, 0.1832], ["N", 0.1667, 0.3333, 0.1832], ["N", 0.3333, 0.6667, 0.1832], ["N", 0.3333, 0.1667, 0.1832], ["N", 0.5, 0.5, 0.1832], ["N", 0.6667, 0.8333, 0.1832], ["N", 0.5, 0.0, 0.1832], ["N", 0.6667, 0.3333, 0.1832], ["N", 0.8333, 0.6667, 0.1832], ["N", 0.8333, 0.1667, 0.1832], ["Ga", 0.0, 0.5, 0.2258], ["Ga", 0.1667, 0.8333, 0.2258], ["Ga", 0.0, 0.0, 0.2258], ["Ga", 0.1667, 0.3333, 0.2258], ["Ga", 0.3333, 0.6667, 0.2258], ["Ga", 0.3333, 0.1667, 0.2258], ["Ga", 0.5, 0.5, 0.2258], ["Ga", 0.6667, 0.8333, 0.2258], ["Ga", 0.5, 0.0, 0.2258], ["Ga", 0.6667, 0.3333, 0.2258], ["Ga", 0.8333, 0.6667, 0.2258], ["Ga", 0.8333, 0.1667, 0.2258], ["N", 0.1667, 0.6667, 0.2397], ["N", 0.3333, 1.0, 0.2397], ["N", 0.1667, 0.1667, 0.2397], ["N", 0.3333, 0.5, 0.2397], ["N", 0.5, 0.8333, 0.2397], ["N", 0.5, 0.3333, 0.2397], ["N", 0.6667, 0.6667, 0.2397], ["N", 0.8333, 1.0, 0.2397], ["N", 0.6667, 0.1667, 0.2397], ["N", 0.8333, 0.5, 0.2397], ["N", 0.0, 0.8333, 0.2397], ["N", 1.0, 0.3333, 0.2397], ["H", 0.3333, 1.0, 0.2618], ["H", 0.1667, 0.1667, 0.2618], ["H", 0.3333, 0.5, 0.2618], ["H", 0.5, 0.8333, 0.2618], ["H", 0.6667, 0.6667, 0.2618], ["H", 0.6667, 0.1667, 0.2618], ["H", 0.8333, 0.5, 0.2618], ["H", 0.0, 0.8333, 0.2618], ["H", 1.0, 0.3333, 0.2618], ["Ho", 0.5035, 0.6877, 0.6779], ["Si", 0.5452, 0.9757, 0.7199], ["Si", 0.7098, 0.6677, 0.8554], ["O", 0.8519, 0.4925, 0.6969], ["Ho", 0.7954, 0.2197, 0.8367], ["O", 0.7742, 0.6857, 0.7388], ["Si", 0.4086, 0.8561, 0.8179], ["Ho", 0.1046, 0.3315, 0.8762], ["Ho", 0.3227, 0.6453, 0.7521], ["O", 0.3645, 0.1461, 0.7651], ["O", 0.4858, 0.6928, 0.9161], ["O", 0.6862, 0.5886, 0.8233], ["O", 0.1419, 0.3454, 0.6509], ["O", 0.7621, 0.4024, 0.836], ["O", 0.6554, 0.9621, 0.9107], ["O", 0.0393, 0.9798, 0.8944], ["Si", 0.1752, 0.3779, 0.6852], ["O", 0.2404, 0.4645, 0.8426], ["O", 0.8437, 0.9014, 0.7892], ["O", 0.9631, 0.1787, 0.9136], ["O", 0.0329, 0.6818, 0.8355], ["O", 0.7011, 0.8526, 0.6506], ["O", 0.3484, 0.1755, 0.6504], ["O", 0.0315, 0.1298, 0.757], ["Si", 0.6982, 0.4535, 0.8109], ["O", 0.8713, 0.7972, 0.8533], ["Ho", 0.9939, 0.0954, 0.8059], ["O", 0.7103, 0.0159, 0.7231], ["Ho", 0.9214, 0.7609, 0.8031], ["O", 0.1216, 0.0085, 0.8201], ["O", 0.8204, 0.3323, 0.7425], ["O", 0.6975, 0.3723, 0.6518], ["O", 0.298, 0.6498, 0.962], ["Ho", 0.2261, 0.7205, 0.6787], ["Ho", 0.4879, 0.3639, 0.677], ["O", 0.039, 0.7253, 0.9003], ["Ho", 0.9768, 0.8426, 0.9313], ["O", 0.1367, 0.3041, 0.9597], ["Ho", 0.2483, 0.9167, 0.7513], ["O", 0.5183, 0.1878, 0.916], ["O", 0.3283, 0.1249, 0.9576], ["Ho", 0.4875, 0.0042, 0.8765], ["O", 0.1718, 0.7177, 0.7236], ["Ho", 0.9485, 0.5949, 0.743], ["O", 0.2621, 0.2948, 0.6944], ["O", 0.992, 0.5125, 0.9599], ["O", 0.5564, 0.3162, 0.8005], ["Ho", 0.8042, 0.2522, 0.6994], ["O", 0.7687, 0.8096, 0.9186], ["O", 0.7037, 0.1728, 0.8786], ["Ho", 0.8992, 0.5404, 0.8723], ["Ho", 0.7246, 0.1868, 0.9254], ["Ho", 0.1159, 0.5365, 0.8185], ["O", 0.9347, 0.1326, 0.8501], ["Ho", 0.1905, 0.705, 0.9295], ["O", 0.8567, 0.1714, 0.9623], ["Ho", 0.0188, 0.3321, 0.7566], ["O", 0.0957, 0.5487, 0.7704], ["O", 0.3655, 0.7115, 0.6461], ["O", 0.6219, 0.5826, 0.6908], ["O", 0.3388, 0.9282, 0.9174], ["O", 0.0288, 0.3168, 0.704], ["Ho", 0.2518, 0.2323, 0.7411], ["O", 0.4483, 0.9071, 0.7483], ["Ho", 0.1549, 0.0328, 0.6746], ["Ho", 0.8419, 0.922, 0.7415], ["O", 0.5214, 0.0451, 0.9601], ["Ho", 0.1193, 0.8922, 0.863], ["O", 0.1295, 0.8198, 0.9601], ["Si", 0.618, 0.5897, 0.7261], ["O", 0.3717, 0.7162, 0.799], ["O", 0.9637, 0.2878, 0.8018], ["O", 0.526, 0.6676, 0.7311], ["Si", 0.9912, 0.1682, 0.9477], ["O", 0.4617, 0.8627, 0.6936], ["O", 0.9795, 0.4081, 0.8579], ["O", 0.492, 0.468, 0.9563], ["O", 0.9031, 0.9758, 0.6943], ["O", 0.6912, 0.5512, 0.8794], ["O", 0.3707, 0.413, 0.8971], ["O", 0.8007, 0.5226, 0.7831], ["O", 0.5696, 0.1375, 0.7138], ["Si", 0.4118, 0.0652, 0.939], ["O", 0.4655, 0.4981, 0.6479], ["Si", 0.6313, 0.8207, 0.9281], ["O", 0.0351, 0.7964, 0.7646], ["Ho", 0.8436, 0.9649, 0.8817], ["O", 0.1731, 0.8593, 0.6526], ["O", 0.3418, 0.055, 0.8589], ["Ho", 0.3528, 0.1142, 0.8144], ["O", 0.812, 0.4364, 0.9158], ["O", 0.2726, 0.5447, 0.6928], ["O", 0.634, 0.8374, 0.9625], ["O", 0.9915, 0.0269, 0.9594], ["O", 0.2466, 0.4198, 0.7546], ["Ho", 0.547, 0.4069, 0.9139], ["Ho", 0.3218, 0.4949, 0.9372], ["O", 0.2009, 0.0286, 0.7177], ["Si", 0.8472, 0.5189, 0.6627], ["O", 0.5364, 0.4151, 0.7323], ["Ho", 0.395, 0.6207, 0.8709], ["O", 0.8451, 0.6527, 0.6494], ["O", 0.3599, 0.7927, 0.8522], ["O", 0.9885, 0.5192, 0.65], ["O", 0.2015, 0.5343, 0.9029], ["O", 0.6188, 0.7416, 0.86], ["O", 0.3121, 0.9124, 0.8021], ["O", 0.8245, 0.1246, 0.6543], ["Ho", 0.5953, 0.2788, 0.754], ["O", 0.828, 0.6253, 0.9582], ["Si", 0.8477, 0.9897, 0.6629], ["Si", 0.8405, 0.4876, 0.9493], ["O", 0.7103, 0.3446, 0.963], ["O", 0.5572, 0.0035, 0.8263], ["O", 0.9841, 0.0093, 0.6443]]}, "definitions": "The barrier for holes is the channel's valence edge less the insulator's, and that for electrons is the insulator's conduction edge less the channel's. By our own rule, the glass's valence edge passes over one filled level for every 20 anions, which in oxides usually puts it 0.2 to 0.7 eV under the highest, and with nitrogen can put it further. Its conduction edge passes over up to as many empty levels that are spread over fewer than ten atoms.", "run_times": ["r²SCAN and HSE06 on the channel's crystal in our DFT code (4 atoms): 11 s on 16 vCPUs (Intel Xeon).", "melt, quench and vibrations of the glass with PET-MAD, 6 runs (106 atoms): 1,112 to 1,254 s each on 4 vCPUs (Intel Xeon).", "r²SCAN relaxation of the glass in our DFT code, 6 runs (106 atoms): 149 to 570 s each on 16 vCPUs (Intel Xeon).", "levels of the glass in our DFT code, once with HSE06 and twice with dielectric-dependent PBE0, 6 runs (106 atoms): 219 to 555 s each on 16 vCPUs (AMD EPYC, Intel Xeon).", "melt and quench of the insulator on the channel with PET-MAD, 10 runs (283 atoms): 516 to 6,582 s each on 16 vCPUs (AMD EPYC, Intel Xeon).", "r²SCAN relaxation of the stack in our DFT code, 10 runs (373 atoms): 454 to 994 s each on 16 vCPUs (Intel Xeon)."]}